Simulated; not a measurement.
{"material": "amorphous SiO₂/largely crystalline HfO₂ with an oxide layer of 75% Ca and 25% V", "family": "dipole layers between amorphous silica and largely crystalline hafnia", "design": {"dopant": "Ca", "codopant": "V", "share": 25}, "added_cations_1e14_per_cm2": {"Ca": 5.44, "V": 1.81}, "method": "Learned potentials made this structure. NEP89 quenched the two films, and PET-MAD relaxed them, and then, with every mass set to 25 u, melted the middle of the stack at 5000 K, held it at 3200 K for 4.5 ps, cooled it to 1400 K in 9 ps and then to 100 K, and relaxed it. r²SCAN at 500 eV (PAW, Γ point, dipole correction) then relaxed it for up to 12 steps, towards 0.12 eV/Å. Atoms tagged 0 stayed where the potentials put them, and those tagged 2 moved as one body. The undoped stacks' and crystalline oxides' values were calculated beforehand in the DFT code, with the same PAW files. A threshold shift is the vacuum step of a blank, which is the same stack with a layer of HfO₂, less this stack's.", "check_against_measurements": "This method missed its check: for six elements, differences between mean shifts were 0.32 V off, where 0.25 was allowed and predicting no change gives 0.44. That supports a large change's direction, and not its size. The other quantities are unchecked. No measured shift was compared for Ca. No measured shift was compared for V.", "limits": "There is no silicon channel, gate metal or fixed charge, and the layer was put at the interface by hand. The potentials have no explicit long-range electrostatics. PET-MAD's energies favour large dipoles more than r²SCAN's do, so it probably exaggerates differences between layers. The slab's free faces can set its gap. The melt's height is fixed by an assumed volume for each oxide, which the added thickness mostly repeats.", "note": "This is one small glass. Its step scatters from glass to glass by 0.6 to 1.2 V, depending on the layer, so only the mean of many is a prediction. A state's shares are as the DFT code divides it among the atoms, and another division would give other shares.", "zero_of_the_shifts": "The blank only adds HfO₂ to HfO₂, which should shift nothing, yet its vacuum step lies 0.26 ± 0.05 V from that of the stack with no layer, for an unknown cause. So the zero of these shifts is unsure by about that much, and those from the blank were mostly more negative than the measured ones.", "threshold_shift_of_all_cells_V": {"mean": -0.585, "standard_error": 0.078, "cells": 127, "mean_from_the_stack_with_no_layer": -0.326}, "r2SCAN": {"vacuum_step_hafnia_less_silica_eV": 0.11, "slab_gap_eV": 1.802, "highest_filled_state_shares": {"Si": 0.0, "O": 0.96, "Hf": 0.04, "Ca": 0.0, "V": 0.0}, "lowest_empty_state_shares": {"Si": 0.01, "O": 0.28, "Hf": 0.04, "Ca": 0.0, "V": 0.68}, "threshold_shift_V": -2.511, "largest_force_left_eV_per_angstrom": 0.075, "dopants": {"Ca": {"effective_coordination_number": 4.95, "oxygen_bond_angstrom": 2.337, "share_of_its_oxygens_on_Si": 0.55, "share_of_its_oxygens_on_Hf": 0.61}, "V": {"effective_coordination_number": 3.84, "oxygen_bond_angstrom": 1.711, "share_of_its_oxygens_on_Si": 0.25, "share_of_its_oxygens_on_Hf": 0.62}}, "Si_O_Si_bridges": 40, "oxygens_on_one_Si": 17, "O_O_bonds": 0}, "structure_from_the_learned_potentials": {"cell_angstrom": [10.5, 10.5, 29.0], "elements": "Si O O O O O Si Si Si O O Si O O O O Si O Si O O Si Si O O O Si O O Si O O Si Si O Si O Si O O Si Si Si O O O O O Si O O O O O O O O O Si O O O Si O Si O Si O O O Si O Hf Hf Hf O O O O O O O O O O O O Hf Hf Hf O O Hf Hf Hf O Hf Hf O Hf Hf O O O O O Hf O O O Hf Hf O Hf O O O Hf O Hf O O O O O O O O Hf O O O O O O Hf Hf Hf O Hf O O O O O Ca Ca O V V Ca Ca O Ca O O O O O O O O Ca", "tags": "1110001011101001010110000001010001111000110010010101001010110110100101012222112221122111111211222121212111221111211122122111122222122121222111221111111111111111111", "positions_angstrom": [[3.201, 7.699, 11.287], [0.427, 1.089, 13.096], [4.214, 0.527, 10.0], [1.648, 9.165, 5.652], [3.771, 7.743, 5.274], [7.476, 1.032, 5.915], [4.666, 5.82, 13.157], [8.667, 5.42, 8.329], [9.946, 5.168, 14.82], [3.944, 0.908, 12.672], [8.682, 4.883, 9.855], [5.131, 8.196, 6.062], [1.828, 1.198, 11.141], [7.151, 5.95, 8.209], [3.136, 3.356, 7.218], [8.837, 6.009, 14.009], [9.757, 3.975, 6.306], [0.992, 5.811, 14.756], [4.71, 3.02, 7.19], [5.096, 2.325, 14.799], [1.848, 4.361, 9.442], [0.182, 9.459, 6.268], [2.316, 7.725, 5.971], [6.136, 0.165, 7.938], [9.752, 8.157, 5.931], [8.655, 4.036, 7.495], [6.038, 0.501, 6.378], [5.236, 10.161, 14.425], [9.465, 2.635, 5.501], [1.612, 4.976, 10.966], [4.958, 1.707, 6.252], [1.26, 6.576, 5.552], [10.224, 6.617, 6.116], [5.204, 1.135, 13.747], [7.185, 9.382, 17.736], [0.081, 1.265, 11.434], [6.547, 1.395, 12.828], [5.891, 5.716, 7.22], [1.317, 1.88, 8.519], [0.708, 3.971, 7.023], [5.526, 1.105, 9.2], [2.7, 2.954, 17.162], [0.189, 0.71, 8.678], [9.818, 6.382, 7.688], [10.374, 3.689, 14.31], [0.458, 9.828, 7.844], [9.933, 0.17, 5.553], [6.716, 1.375, 10.281], [9.016, 1.282, 6.269], [0.064, 5.248, 11.425], [6.062, 6.858, 6.046], [10.334, 0.246, 10.156], [9.345, 1.273, 7.89], [4.539, 5.926, 8.111], [3.976, 7.762, 9.904], [2.402, 7.455, 7.581], [2.825, 9.276, 11.628], [9.585, 5.311, 5.378], [3.185, 0.406, 11.304], [2.212, 4.054, 12.152], [4.741, 8.423, 7.632], [4.829, 4.859, 11.916], [7.354, 0.534, 11.621], [5.104, 2.772, 8.734], [9.418, 4.14, 11.144], [5.697, 9.625, 5.555], [1.774, 3.389, 8.088], [2.111, 6.543, 11.053], [5.662, 4.224, 6.62], [4.057, 7.319, 12.619], [3.788, 7.325, 8.388], [8.19, 3.851, 12.106], [4.444, 4.498, 23.286], [7.944, 9.75, 23.304], [6.194, 1.833, 22.189], [7.944, 0.718, 21.911], [2.566, 7.148, 20.049], [4.642, 10.153, 18.803], [6.196, 8.456, 23.673], [4.445, 3.245, 21.701], [7.948, 8.499, 21.718], [7.34, 8.058, 15.172], [9.499, 0.412, 15.487], [6.192, 5.645, 23.718], [6.191, 0.399, 23.725], [5.888, 1.715, 19.932], [7.752, 5.299, 19.549], [3.51, 6.312, 16.517], [4.195, 8.278, 19.65], [6.091, 9.208, 16.068], [5.854, 7.176, 20.065], [4.444, 0.717, 21.904], [7.17, 5.848, 15.479], [0.992, 0.946, 19.428], [4.444, 9.752, 23.301], [0.944, 0.719, 21.904], [0.944, 4.499, 23.291], [8.311, 3.296, 19.43], [4.447, 8.497, 21.717], [6.282, 2.638, 16.526], [7.943, 4.497, 23.289], [2.474, 2.888, 15.56], [2.694, 0.402, 23.722], [6.872, 0.749, 16.074], [8.153, 1.995, 17.86], [1.86, 7.345, 17.285], [2.696, 7.088, 22.198], [9.691, 3.206, 23.664], [10.291, 10.198, 18.464], [9.917, 4.299, 18.791], [6.002, 5.669, 18.558], [0.886, 8.234, 18.874], [9.697, 8.458, 23.674], [9.118, 6.147, 18.302], [6.093, 6.198, 13.794], [6.402, 3.677, 18.333], [7.945, 5.973, 21.906], [9.694, 1.836, 22.193], [4.385, 6.924, 18.171], [9.696, 7.089, 22.199], [2.696, 5.646, 23.719], [2.133, 9.724, 19.425], [9.768, 1.884, 20.101], [10.239, 6.858, 19.861], [2.963, 1.7, 20.033], [2.696, 3.206, 23.656], [0.94, 3.246, 21.707], [9.695, 0.401, 23.726], [2.694, 1.835, 22.187], [7.944, 3.246, 21.704], [5.352, 5.241, 16.472], [9.694, 5.646, 23.719], [0.946, 5.97, 21.905], [9.395, 5.47, 16.322], [0.945, 8.496, 21.717], [1.951, 4.109, 14.104], [0.944, 9.752, 23.3], [6.195, 7.088, 22.197], [6.193, 3.204, 23.658], [8.591, 0.148, 17.349], [7.294, 6.59, 17.4], [7.439, 3.789, 15.412], [4.446, 5.971, 21.9], [2.694, 8.458, 23.671], [8.861, 1.027, 11.949], [0.196, 7.744, 15.663], [6.351, 3.862, 10.817], [4.377, 8.023, 15.797], [4.459, 1.291, 19.204], [0.048, 10.314, 14.249], [8.495, 2.398, 13.882], [7.807, 7.865, 12.982], [10.31, 2.802, 10.887], [3.394, 9.074, 14.066], [1.423, 9.647, 14.984], [4.201, 2.193, 17.598], [3.557, 5.436, 14.354], [7.079, 9.493, 11.657], [2.758, 4.523, 17.617], [1.534, 2.132, 17.928], [9.792, 7.934, 17.58], [9.808, 8.969, 13.616], [1.362, 4.89, 19.781]]}, "structure_after_r2SCAN": {"cell_angstrom": [10.5, 10.5, 29.0], "elements": "Si O O O O O Si Si Si O O Si O O O O Si O Si O O Si Si O O O Si O O Si O O Si Si O Si O Si O O Si Si Si O O O O O Si O O O O O O O O O Si O O O Si O Si O Si O O O Si O Hf Hf Hf O O O O O O O O O O O O Hf Hf Hf O O Hf Hf Hf O Hf Hf O Hf Hf O O O O O Hf O O O Hf Hf O Hf O O O Hf O Hf O O O O O O O O Hf O O O O O O Hf Hf Hf O Hf O O O O O Ca Ca O V V Ca Ca O Ca O O O O O O O O Ca", "tags": "1110001011101001010110000001010001111000110010010101001010110110100101012222112221122111111211222121212111221111211122122111122222122121222111221111111111111111111", "positions_angstrom": [[3.259, 7.792, 11.274], [0.504, 1.303, 13.074], [4.316, 0.588, 10.046], [1.648, 9.165, 5.652], [3.771, 7.743, 5.274], [7.476, 1.032, 5.915], [4.823, 5.993, 13.148], [8.667, 5.42, 8.329], [10.118, 5.402, 14.646], [4.021, 1.038, 12.686], [8.721, 4.924, 9.858], [5.131, 8.196, 6.062], [1.9, 1.273, 11.118], [7.151, 5.95, 8.209], [3.136, 3.356, 7.218], [8.954, 6.113, 13.803], [9.757, 3.975, 6.306], [1.142, 6.055, 14.483], [4.71, 3.02, 7.19], [5.327, 2.515, 14.756], [1.895, 4.402, 9.405], [0.182, 9.459, 6.268], [2.316, 7.725, 5.971], [6.136, 0.165, 7.938], [9.752, 8.157, 5.931], [8.655, 4.036, 7.495], [6.038, 0.501, 6.378], [5.509, 10.373, 14.329], [9.465, 2.635, 5.501], [1.698, 5.048, 10.927], [4.958, 1.707, 6.252], [1.26, 6.576, 5.552], [10.224, 6.617, 6.116], [5.35, 1.342, 13.687], [7.393, 9.603, 17.661], [0.157, 1.36, 11.407], [6.599, 1.654, 12.65], [5.891, 5.716, 7.22], [1.317, 1.88, 8.519], [0.708, 3.971, 7.023], [5.586, 1.147, 9.188], [2.972, 3.198, 17.088], [0.189, 0.71, 8.678], [9.818, 6.382, 7.688], [10.56, 3.876, 14.302], [0.458, 9.828, 7.844], [9.933, 0.17, 5.553], [6.851, 1.436, 10.171], [9.016, 1.282, 6.269], [0.153, 5.314, 11.37], [6.062, 6.858, 6.046], [10.4, 0.272, 10.176], [9.345, 1.273, 7.89], [4.539, 5.926, 8.111], [4.014, 7.825, 9.878], [2.402, 7.455, 7.581], [2.899, 9.375, 11.621], [9.585, 5.311, 5.378], [3.261, 0.503, 11.321], [2.33, 4.139, 12.102], [4.741, 8.423, 7.632], [4.949, 4.973, 11.954], [7.442, 0.67, 11.564], [5.104, 2.772, 8.734], [9.508, 4.205, 11.12], [5.697, 9.625, 5.555], [1.774, 3.389, 8.088], [2.184, 6.62, 11.032], [5.662, 4.224, 6.62], [4.16, 7.444, 12.573], [3.788, 7.325, 8.388], [8.35, 3.9, 12.15], [4.77, 4.835, 23.179], [8.27, 10.088, 23.197], [6.52, 2.171, 22.082], [8.27, 1.056, 21.805], [2.872, 7.473, 19.951], [4.98, 10.468, 18.753], [6.522, 8.793, 23.566], [4.771, 3.582, 21.594], [8.274, 8.837, 21.612], [7.618, 8.25, 15.048], [9.847, 0.552, 15.54], [6.518, 5.982, 23.612], [6.517, 0.737, 23.618], [6.207, 2.056, 19.846], [8.052, 5.594, 19.464], [3.797, 6.552, 16.474], [4.519, 8.583, 19.551], [6.401, 9.426, 15.942], [6.182, 7.49, 19.961], [4.77, 1.055, 21.797], [7.382, 6.063, 15.394], [1.298, 1.217, 19.382], [4.769, 10.089, 23.194], [1.27, 1.056, 21.798], [1.27, 4.837, 23.184], [8.61, 3.586, 19.321], [4.772, 8.835, 21.611], [6.582, 2.83, 16.486], [8.268, 4.835, 23.183], [2.714, 3.093, 15.492], [3.02, 0.739, 23.615], [7.25, 0.966, 15.918], [8.366, 2.17, 17.833], [2.121, 7.566, 17.191], [3.022, 7.425, 22.091], [10.016, 3.543, 23.558], [10.531, 10.445, 18.545], [10.179, 4.603, 18.588], [6.294, 5.952, 18.498], [1.19, 8.526, 18.803], [10.023, 8.796, 23.568], [9.384, 6.454, 18.195], [6.251, 6.424, 13.733], [6.727, 3.962, 18.224], [8.27, 6.311, 21.799], [10.019, 2.174, 22.086], [4.672, 7.187, 18.103], [10.021, 7.426, 22.092], [3.022, 5.984, 23.612], [2.47, 10.016, 19.267], [10.102, 2.244, 19.995], [10.53, 7.132, 19.758], [3.264, 2.019, 19.945], [3.021, 3.544, 23.55], [1.265, 3.583, 21.6], [10.021, 0.738, 23.619], [3.02, 2.172, 22.081], [8.269, 3.583, 21.597], [5.616, 5.486, 16.397], [10.02, 5.984, 23.612], [1.272, 6.308, 21.798], [9.634, 5.85, 16.143], [1.27, 8.834, 21.61], [2.122, 4.297, 14.055], [1.27, 10.09, 23.193], [6.521, 7.426, 22.091], [6.519, 3.541, 23.551], [8.861, 0.318, 17.37], [7.551, 6.85, 17.295], [7.697, 3.99, 15.369], [4.771, 6.308, 21.794], [3.02, 8.796, 23.564], [8.946, 1.127, 11.926], [0.48, 7.927, 15.596], [6.425, 3.751, 11.072], [4.683, 8.253, 15.719], [4.772, 1.595, 19.155], [0.293, 10.485, 14.224], [8.72, 2.489, 13.937], [8.031, 8.017, 12.864], [10.379, 2.867, 10.792], [3.68, 9.249, 13.995], [1.713, 9.824, 14.86], [4.483, 2.469, 17.532], [3.73, 5.625, 14.353], [7.13, 9.643, 11.645], [3.025, 4.771, 17.521], [1.808, 2.383, 17.86], [10.067, 8.264, 17.486], [10.02, 9.16, 13.591], [1.601, 5.174, 19.693]]}, "run_times": ["melt and quench of 2 cells with the learned potential PET-MAD, 64 runs (163 atoms): 2,409 to 5,309 s each on 4 vCPUs (AMD EPYC, Intel Xeon).", "r²SCAN relaxation, 127 runs (163 atoms): 123 to 1,104 s each on 16 vCPUs (AMD EPYC, Intel Xeon).", "HSE06 single point, 4 runs (163 atoms): 705 to 958 s each on 16 vCPUs (AMD EPYC, Intel Xeon)."]}